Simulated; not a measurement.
{"formula": "KSbBr4", "space_group": "C2/c", "property": "effective masses", "method": {"name": "r²SCAN+rVV10 without spin–orbit coupling or phonons, as the bare bands' conductivity masses, averaged over each edge's carriers at 300 K", "program": "The DFT code and BoltzTraP2 26.3.1", "known_error": "In our tests against HSE06 with spin–orbit coupling, r²SCAN's mean masses were 8% off for the electrons of 12 semiconductors and 13% off for the holes of nine, which were mostly too light."}, "notes": ["A carrier's mass is the harmonic mean over directions.", "The distance to the next band is the least at one k-point, among the states within 0.1 eV of the edge.", "Spin–orbit coupling on its heavy atoms can change the masses markedly.", "Coordinates of k are in the reciprocal axes of the conventional cell.", "The remaining notes are on the crystal's structure and ground state.", "The gap of a halide in r²SCAN+rVV10 is typically 25 to 35% too narrow, by our tests.", "With spin–orbit coupling a gap in r²SCAN+rVV10 is usually too narrow, so it needn't be nearer the real one than the gap without."], "caution": "Some of these results are doubtful; see the notes after them.", "structure": {"cell": {"a": 8.126, "b": 18.228, "c": 6.774, "beta": 116.51}, "sites": [["K", "4e", 0, 0.1863, 0.25], ["Sb", "4e", 0, 0.4314, 0.25], ["Br", "8f", 0.2249, 0.3297, 0.2143], ["Br", "8f", 0.2254, 0.4456, 0.706]], "relaxed_in": "r²SCAN+rVV10", "starting_structure": "a calculated one from the Alexandria database"}, "values": {"electron_mass_mₑ": 1.8, "electron_masses_by_direction_mₑ": {"at 4° from [10−1]": 1.1, "along b": 1.8, "at 8° from [101]": 6.8}, "electron_density_of_states_mass_mₑ": 6.2, "effective_density_of_conduction_states_at_300_K_per_cm3": 3.9e+20, "conduction_bottom_at": "near k = (0.03, 0, 0.49)", "distance_to_the_next_conduction_band_eV": 0.0, "hole_mass_mₑ": 3.0, "hole_masses_by_direction_mₑ": {"at 2° from [10−1]": 1.7, "along b": 3.8, "at 10° from [101]": 7.1}, "hole_density_of_states_mass_mₑ": 5.1, "effective_density_of_valence_states_at_300_K_per_cm3": 2.9e+20, "valence_top_at": "near k = (0.36, 0.97, 0.06)", "distance_to_the_next_valence_band_eV": 0.12}, "ground_state": {"method": "r²SCAN+rVV10", "program": "dft", "energy_above_hull_meV_per_atom": 47, "magnetic_order": "none"}, "notes_on_the_results": {"notes": ["HSE06 puts the conduction bottom near k = (0.36, 0.97, 0.06), so the electrons' masses may differ from these."]}, "run_times": {"this_property": ["r²SCAN+rVV10 single point with band energies, 6 runs (12 atoms, 24 k-points): from 10 s (bands at 40 k-points) to 45 s (bands at 320 k-points) on 16 vCPUs, summing to 1.8 min.", "r²SCAN+rVV10 single point with band energies (12 atoms, 24 k-points, bands at 2 k-points): 21 s on 4 vCPUs (Intel Xeon).", "BoltzTraP2, band interpolation and Boltzmann transport (12 atoms, 7 bands, 752 irreducible k-points): 16 s on 4 vCPUs (Intel Xeon).", "Together these used 31 vCPU-minutes."]}}